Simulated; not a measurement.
{"formula": "Pd12Cu6Se", "space_group": "R-3", "property": "plasma frequency and Fermi velocity", "method": {"name": "r²SCAN", "program": "The DFT code and BoltzTraP2 26.3.1", "known_error": "In our tests on 28 metals, its plasma frequencies missed the measured ones by 13% in the median and were mostly too high, most of all in the magnets Fe and FeSn, at 1.7 and 2.6 times the measured."}, "notes": ["BoltzTraP2 interpolated the bands from 3299 irreducible k-points. The sums over the Fermi surface are at 300 K, without spin–orbit coupling. The plasma frequency is Drude's, unscreened. All electrons are taken to have one mean free path λ, which isn't calculated. Correlations that make electrons heavier are left out."], "structure": {"cell": {"a": 11.797, "c": 6.654}, "sites": [["Pd", "18f", 0.0137, 0.143, 0.6624], ["Pd", "18f", 0.066, 0.5603, 0.6716], ["Cu", "18f", 0.0337, 0.2803, 0.3315], ["Se", "3a", 0, 0, 0]], "relaxed_in": "r²SCAN", "starting_structure": "a calculated one from the Alexandria database"}, "values": {"plasma_frequency_eV": 2.44, "rms_fermi_velocity_1e5_m_per_s": 1.89, "resistivity_times_mean_free_path_1e-16_ohm_m2": 19.1, "lowest_plasma_frequency_eV": 2.33, "highest_plasma_frequency_eV": 2.64, "resistivity_times_mean_free_path_along_best_axis_1e-16_ohm_m2": 17.4, "resistivity_times_mean_free_path_along_worst_axis_1e-16_ohm_m2": 20.1}, "ground_state": {"method": "r²SCAN", "program": "dft", "energy_above_hull_meV_per_atom": 60, "magnetic_order": "none"}, "notes_on_the_results": {"notes": ["The plasma frequency is 2.33 eV in the ab plane and 2.64 along c, with a root mean square of 2.44. On their own k-mesh, these sums have 0.89 states per eV and atom at the Fermi level.", "The resistivity times λ is 20.1 × 10⁻¹⁶ Ω m² in the ab plane and 17.4 along c, with a harmonic mean of 19.1."]}, "run_times": {"this_property": ["r²SCAN single point with band energies, 17 runs (19 atoms, 200 k-points): from 28 s (bands at 60 k-points) to 2.4 min (bands at 471 k-points) on 16 vCPUs (Intel Xeon), summing to 29 min.", "BoltzTraP2, band interpolation and Boltzmann transport, 4 runs (19 atoms, 12 bands): from 3 s (60 irreducible k-points) to 9 s (1,170 irreducible k-points) on 4 vCPUs (AMD EPYC), summing to 19 s.", "BoltzTraP2, band interpolation and Boltzmann transport (19 atoms, 12 bands, 3,299 irreducible k-points): 29 s on 32 vCPUs (AMD EPYC).", "Together these used 8.0 vCPU-hours."]}}